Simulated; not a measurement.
{"material": "amorphous La₀.₇Si₀.₃O₁.₆₅ on monolayer MoSe₂", "family": "amorphous insulators on monolayer channels", "design": {"channel": "MoSe2", "host": "La", "guest": "Si", "share": 0.3, "nitrogen": 0}, "what": "one periodic stack of amorphous La₀.₇Si₀.₃O₁.₆₅ and monolayer MoSe₂, with two interfaces", "formula": "La30Mo12H8O75Se24Si13", "method": "A stack is periodic, with one perfect trigonal prismatic sheet of 12 formula units between the two faces of a film of the insulator. The film was melted and quenched alone by the learned potential PET-MAD, with every mass set to 25 u, and four hydrogens on each face, which extra anions balance (two H₂O in an oxide). Restraints kept it within 21 Å, the anions apart, and each hydrogen on an anion near its face. That potential, with D3's dispersion, laid the sheet on the film and set the stack's height. Then r²SCAN+rVV10 relaxed its atoms for up to about eight steps at Γ, and r²SCAN at one other k-point lined up the sheet and the film's middle by the potentials at their atoms. The insulator's edges are medians over 6 cells of the glass alone, which PET-MAD quenched and r²SCAN relaxed. They are from PBE0 with 1/ε∞ of exact exchange, in one snapshot of PET-MAD's zero-point and 300 K vibrations. The sheet is cut from the 2H crystal, as r²SCAN+rVV10 relaxes that. Its edges are the free sheet's in HSE06, each moved as spin–orbit coupling moves r²SCAN's. The code is our DFT code, but for the crystal, the spin–orbit shifts and the glass's ε∞, which are VASP's.", "check_against_measurements": {"summary": "This method failed its check, against 20 barriers for holes by photoemission on MoS₂ and WS₂ of one or more layers. A change of insulator was 1.31 eV off (root mean square), where 0.5 was allowed and predicting no change gives 1.28. The values were 1.0 eV off, and the worst, one each of TiO₂ and ZnO, 2.5 eV. Three changes of channel on silica were 0.95 eV off, against 0.57. Six conduction edges by internal photoemission were from 0.4 eV too low to 1.4 eV too high. These figures are from before hydrogen was tethered to the anions in the melt. The channel's gap, which the barrier for electrons subtracts, is unchecked, as are the density, the permittivity and the bonds.", "properties": {}}, "caveats": ["The barriers rest on the dipoles of the film's faces, which the potential and the assumed amount of hydrogen set, and the standard errors leave that out. The potential feels no long-range field, and nothing keeps a film unpolarised. So a stack's barriers are for the film's middle, between faces whose own can differ by 2 eV. An insulator that is grown on a sheet may meet it quite differently, and its screening of the sheet's gap isn't included.", "A stack has a gap if r²SCAN gives it over 0.3 eV at its one k-point. The others are averaged in, and the mean is unsound if they are the majority.", "By our own rule, a cell is partly crystallised if its cations' strongest Bragg peak is over half a perfect crystal's. Glassy ones have 0.15 to 0.4 of it, and some lie between.", "The hybrid's gaps of these glasses can miss those of real films by about 2 eV either way. Silica's is 9.9 eV against a measured 8.9 (Afanas'ev and Stesmans, 2000).", "The quick quench leaves defects in some films, such as molecules of water, or silicon with under four anions."], "this_stack": {"electron_barrier_ev": 3.494, "hole_barrier_ev": 0.745, "r2scan_gap_at_one_k_point_ev": 1.224}, "mean_of_all_stacks": {"electron_barrier_ev": 3.182, "hole_barrier_ev": 1.05, "percent_with_a_gap": 100.0}, "partly_crystallised": false, "strongest_bragg_peak_of_the_cations": 0.244, "closest_pair_across_without_hydrogen": {"atoms": "Se–O", "angstrom": 2.89}, "hydrogens_on_no_anion": 0, "oxygens_with_two_or_more_hydrogens": 0, "silicons_with_under_four_anions": 0, "quench_ps": 15.6, "structure_from_learned_potential": {"lattice_angstrom": [[11.46, 0.0, 0.0], [-5.73, 9.924, 0.0], [0.0, 0.0, 25.036]], "sites_fractional": [["Mo", 0.1686, 0.6726, 0.0662], ["Se", 0.8332, 0.3392, 0.0001], ["Se", 0.8344, 0.339, 0.1327], ["Mo", 0.3339, 0.0038, 0.0661], ["Se", 0.9996, 0.6705, 0.001], ["Se", 0.001, 0.6722, 0.1317], ["Mo", 0.1667, 0.1724, 0.0655], ["Se", 0.8333, 0.8393, 0.9994], ["Se", 0.8338, 0.84, 0.1315], ["Mo", 0.334, 0.5074, 0.0656], ["Se", 0.0013, 0.173, 0.9995], ["Se", 0.0006, 0.1727, 0.1321], ["Mo", 0.4993, 0.8388, 0.0664], ["Se", 0.1672, 0.5058, 0.9995], ["Se", 0.1672, 0.5053, 0.1322], ["Mo", 0.5027, 0.3408, 0.067], ["Se", 0.1679, 0.0052, 0.9994], ["Se", 0.1664, 0.005, 0.1297], ["Mo", 0.6679, 0.6721, 0.0659], ["Se", 0.3361, 0.3398, 0.0007], ["Se", 0.3333, 0.3401, 0.1307], ["Mo", 0.8345, 0.0064, 0.0659], ["Se", 0.5013, 0.6733, 0.9998], ["Se", 0.5012, 0.6725, 0.1315], ["Mo", 0.6677, 0.1733, 0.0668], ["Se", 0.3338, 0.8385, 0.9996], ["Se", 0.3336, 0.8386, 0.1328], ["Mo", 0.8328, 0.5047, 0.0666], ["Se", 0.4998, 0.1736, 0.002], ["Se", 0.4998, 0.1719, 0.1323], ["Mo", 0.9992, 0.838, 0.0654], ["Se", 0.6676, 0.5055, 0.9998], ["Se", 0.6682, 0.5068, 0.1329], ["Mo", 0.0006, 0.3395, 0.0659], ["Se", 0.6659, 0.0054, 0.001], ["Se", 0.6677, 0.0059, 0.1324], ["O", 0.2742, 0.1573, 0.2433], ["La", 0.3592, 0.1846, 0.8611], ["O", 0.5056, 0.3749, 0.6551], ["O", 0.9404, 0.984, 0.4154], ["Si", 0.0287, 0.3803, 0.3178], ["O", 0.7154, 0.6242, 0.6416], ["O", 0.4527, 0.1339, 0.6275], ["Si", 0.3403, 0.9901, 0.7522], ["O", 0.4396, 0.6466, 0.265], ["Si", 0.0347, 0.4001, 0.5943], ["Si", 0.5542, 0.5381, 0.6522], ["O", 0.7192, 0.5293, 0.4574], ["La", 0.8501, 0.5367, 0.846], ["O", 0.6336, 0.9036, 0.7418], ["O", 0.7151, 0.0966, 0.6742], ["La", 0.1651, 0.9878, 0.6308], ["O", 0.4825, 0.5595, 0.6011], ["O", 0.3576, 0.7222, 0.5394], ["La", 0.4317, 0.9509, 0.5696], ["O", 0.4967, 0.5665, 0.706], ["O", 0.6896, 0.9474, 0.3318], ["O", 0.8405, 0.9025, 0.6296], ["O", 0.1241, 0.1255, 0.6887], ["O", 0.0035, 0.4472, 0.8135], ["La", 0.801, 0.0229, 0.5607], ["O", 0.6057, 0.2983, 0.3548], ["La", 0.2648, 0.1258, 0.4921], ["O", 0.0976, 0.4477, 0.535], ["La", 0.6997, 0.8798, 0.4192], ["O", 0.3201, 0.9133, 0.8085], ["O", 0.1353, 0.2183, 0.4419], ["O", 0.9208, 0.0028, 0.7955], ["O", 0.263, 0.3404, 0.884], ["O", 0.2056, 0.3529, 0.7862], ["Si", 0.4666, 0.9722, 0.4286], ["O", 0.8333, 0.6863, 0.2545], ["O", 0.5644, 0.1368, 0.2617], ["O", 0.8873, 0.3948, 0.7107], ["O", 0.1514, 0.9485, 0.3301], ["Si", 0.3281, 0.4316, 0.8312], ["O", 0.1088, 0.5129, 0.3554], ["La", 0.1345, 0.7391, 0.3717], ["O", 0.3216, 0.2282, 0.5772], ["Si", 0.8634, 0.5611, 0.4319], ["O", 0.8746, 0.5839, 0.3675], ["O", 0.9567, 0.2517, 0.3609], ["Si", 0.5804, 0.9649, 0.6955], ["O", 0.3671, 0.1421, 0.7658], ["La", 0.2178, 0.6652, 0.8139], ["O", 0.5353, 0.1337, 0.8829], ["O", 0.4187, 0.5847, 0.465], ["La", 0.0169, 0.868, 0.8003], ["O", 0.1451, 0.448, 0.6409], ["O", 0.1265, 0.3445, 0.2832], ["O", 0.2483, 0.6619, 0.7276], ["O", 0.9225, 0.2424, 0.6019], ["La", 0.028, 0.1897, 0.8482], ["La", 0.5926, 0.5912, 0.5193], ["O", 0.973, 0.7709, 0.6397], ["O", 0.4619, 0.3061, 0.4623], ["O", 0.8837, 0.1402, 0.4754], ["La", 0.8978, 0.0585, 0.711], ["O", 0.6475, 0.6901, 0.3743], ["O", 0.2157, 0.7498, 0.6196], ["La", 0.0669, 0.116, 0.3383], ["La", 0.6257, 0.7119, 0.7896], ["O", 0.2091, 0.9149, 0.7141], ["La", 0.3433, 0.6438, 0.6478], ["O", 0.1421, 0.0592, 0.8561], ["La", 0.0394, 0.8673, 0.2472], ["O", 0.4673, 0.8352, 0.4486], ["Si", 0.8403, 0.7755, 0.6586], ["O", 0.8185, 0.1543, 0.8865], ["O", 0.6245, 0.0774, 0.4177], ["O", 0.5637, 0.4925, 0.2897], ["O", 0.8737, 0.2007, 0.7754], ["O", 0.484, 0.012, 0.7265], ["O", 0.6021, 0.8599, 0.8529], ["O", 0.7884, 0.6898, 0.8316], ["O", 0.9274, 0.9625, 0.2787], ["O", 0.8355, 0.8009, 0.7217], ["La", 0.3465, 0.4063, 0.2601], ["O", 0.9943, 0.6605, 0.7754], ["La", 0.3858, 0.1206, 0.3196], ["O", 0.0675, 0.7207, 0.8744], ["La", 0.3162, 0.2963, 0.7236], ["La", 0.7422, 0.2857, 0.6311], ["Si", 0.883, 0.3473, 0.7722], ["O", 0.6575, 0.1263, 0.5534], ["O", 0.9005, 0.3712, 0.286], ["La", 0.6847, 0.761, 0.287], ["O", 0.023, 0.0418, 0.5203], ["La", 0.7654, 0.4798, 0.2864], ["O", 0.3689, 0.9373, 0.378], ["La", 0.0648, 0.3925, 0.4439], ["La", 0.7214, 0.156, 0.3312], ["O", 0.996, 0.692, 0.4561], ["La", 0.0487, 0.6316, 0.6889], ["La", 0.5235, 0.4496, 0.386], ["O", 0.3838, 0.5912, 0.8318], ["O", 0.3207, 0.2806, 0.3402], ["O", 0.2153, 0.6454, 0.4528], ["O", 0.9491, 0.4835, 0.6009], ["Si", 0.9931, 0.0923, 0.4643], ["Si", 0.3629, 0.6866, 0.4771], ["O", 0.8717, 0.4247, 0.4481], ["O", 0.6003, 0.351, 0.5655], ["O", 0.4258, 0.0388, 0.4769], ["La", 0.6441, 0.2696, 0.4787], ["O", 0.2175, 0.9318, 0.5472], ["O", 0.5131, 0.8745, 0.6434], ["O", 0.4456, 0.3996, 0.8103], ["Si", 0.4664, 0.2702, 0.602], ["O", 0.1094, 0.7086, 0.2774], ["O", 0.6894, 0.8136, 0.5119], ["O", 0.7429, 0.3241, 0.8003], ["La", 0.1057, 0.6807, 0.5388], ["La", 0.6458, 0.0714, 0.8191], ["H", 0.5549, 0.0928, 0.228], ["H", 0.3894, 0.693, 0.2622], ["H", 0.0968, 0.6257, 0.2626], ["H", 0.2859, 0.1402, 0.2066], ["H", 0.6003, 0.1784, 0.9109], ["H", 0.7868, 0.1058, 0.9196], ["H", 0.5682, 0.8207, 0.8874], ["H", 0.0912, 0.7517, 0.9106]]}, "structure_after_r2scan": {"lattice_angstrom": [[11.46, 0.0, 0.0], [-5.73, 9.924, 0.0], [0.0, 0.0, 25.036]], "sites_fractional": [["Mo", 0.1399, 0.627, 0.0618], ["Se", 0.8062, 0.2947, 0.9961], ["Se", 0.8081, 0.2937, 0.1293], ["Mo", 0.3058, 0.9583, 0.0632], ["Se", 0.9705, 0.625, 0.9961], ["Se", 0.9743, 0.6275, 0.129], ["Mo", 0.14, 0.1277, 0.0628], ["Se", 0.8066, 0.7943, 0.9949], ["Se", 0.8056, 0.7949, 0.1284], ["Mo", 0.3072, 0.4622, 0.0607], ["Se", 0.9761, 0.1285, 0.9956], ["Se", 0.9729, 0.128, 0.1287], ["Mo", 0.4738, 0.7939, 0.0617], ["Se", 0.1401, 0.4612, 0.9944], ["Se", 0.1409, 0.4613, 0.1281], ["Mo", 0.4739, 0.2944, 0.064], ["Se", 0.1401, 0.9604, 0.9961], ["Se", 0.1389, 0.9598, 0.1277], ["Mo", 0.6403, 0.6277, 0.0616], ["Se", 0.3083, 0.2927, 0.9966], ["Se", 0.3061, 0.2977, 0.128], ["Mo", 0.8073, 0.9616, 0.0616], ["Se", 0.4743, 0.628, 0.9942], ["Se", 0.4737, 0.6274, 0.1275], ["Mo", 0.6406, 0.1276, 0.0627], ["Se", 0.3067, 0.7942, 0.9955], ["Se", 0.3069, 0.7916, 0.1289], ["Mo", 0.8059, 0.4599, 0.0635], ["Se", 0.4706, 0.126, 0.9982], ["Se", 0.4733, 0.1258, 0.1295], ["Mo", 0.9715, 0.7928, 0.062], ["Se", 0.6394, 0.4589, 0.9963], ["Se", 0.6406, 0.4627, 0.1299], ["Mo", 0.9741, 0.2947, 0.0618], ["Se", 0.6397, 0.962, 0.9957], ["Se", 0.6406, 0.9599, 0.1286], ["O", 0.2854, 0.1528, 0.2395], ["La", 0.3792, 0.211, 0.8636], ["O", 0.5193, 0.3861, 0.6601], ["O", 0.9288, 0.9886, 0.4149], ["Si", 0.0307, 0.3893, 0.3169], ["O", 0.7236, 0.6371, 0.6429], ["O", 0.466, 0.1448, 0.6278], ["Si", 0.372, 0.0132, 0.7574], ["O", 0.4404, 0.6479, 0.2566], ["Si", 0.041, 0.4145, 0.5932], ["Si", 0.5633, 0.5487, 0.6554], ["O", 0.7245, 0.5483, 0.4571], ["La", 0.8714, 0.5561, 0.8452], ["O", 0.6411, 0.9162, 0.741], ["O", 0.7337, 0.1047, 0.6698], ["La", 0.1895, 0.9877, 0.6384], ["O", 0.4858, 0.563, 0.6043], ["O", 0.3551, 0.7238, 0.5433], ["La", 0.4445, 0.9669, 0.5645], ["O", 0.5086, 0.582, 0.709], ["O", 0.6886, 0.9524, 0.3304], ["O", 0.851, 0.9146, 0.6309], ["O", 0.1358, 0.1221, 0.7001], ["O", 0.0169, 0.4581, 0.8129], ["La", 0.8088, 0.0345, 0.5617], ["O", 0.594, 0.3121, 0.3683], ["La", 0.2649, 0.151, 0.5006], ["O", 0.1054, 0.4607, 0.5341], ["La", 0.6874, 0.8774, 0.4219], ["O", 0.3807, 0.9429, 0.8125], ["O", 0.133, 0.2231, 0.4395], ["O", 0.9198, 0.0071, 0.8], ["O", 0.275, 0.3625, 0.8887], ["O", 0.2199, 0.3727, 0.7899], ["Si", 0.4703, 0.993, 0.4295], ["O", 0.8325, 0.6818, 0.254], ["O", 0.589, 0.1962, 0.2651], ["O", 0.8876, 0.3999, 0.7126], ["O", 0.1535, 0.9601, 0.3317], ["Si", 0.3402, 0.453, 0.8354], ["O", 0.1121, 0.5198, 0.3555], ["La", 0.1421, 0.747, 0.3734], ["O", 0.3212, 0.2377, 0.5884], ["Si", 0.8693, 0.5785, 0.4328], ["O", 0.8854, 0.5998, 0.3682], ["O", 0.9567, 0.2595, 0.3596], ["Si", 0.5952, 0.9827, 0.6941], ["O", 0.3895, 0.1614, 0.7714], ["La", 0.2323, 0.6844, 0.812], ["O", 0.5616, 0.1708, 0.888], ["O", 0.4351, 0.6162, 0.4616], ["La", 0.0334, 0.8882, 0.798], ["O", 0.1489, 0.4723, 0.6412], ["O", 0.127, 0.3535, 0.281], ["O", 0.2587, 0.6719, 0.7272], ["O", 0.9338, 0.2562, 0.6012], ["La", 0.0363, 0.2007, 0.8483], ["La", 0.5907, 0.5938, 0.5215], ["O", 0.9833, 0.7808, 0.6437], ["O", 0.4589, 0.3492, 0.4714], ["O", 0.8855, 0.1537, 0.4749], ["La", 0.9072, 0.0658, 0.712], ["O", 0.6451, 0.6961, 0.3721], ["O", 0.2218, 0.7736, 0.6219], ["La", 0.0611, 0.1171, 0.3396], ["La", 0.6472, 0.7318, 0.7902], ["O", 0.2323, 0.9262, 0.7255], ["La", 0.3557, 0.6611, 0.6466], ["O", 0.161, 0.0807, 0.8554], ["La", 0.041, 0.8665, 0.2501], ["O", 0.4673, 0.8639, 0.4604], ["Si", 0.8499, 0.7873, 0.6599], ["O", 0.8217, 0.1403, 0.8927], ["O", 0.6295, 0.0905, 0.4183], ["O", 0.555, 0.4919, 0.29], ["O", 0.8816, 0.2083, 0.7768], ["O", 0.5126, 0.0465, 0.7251], ["O", 0.6184, 0.8704, 0.8589], ["O", 0.8071, 0.7064, 0.8323], ["O", 0.9266, 0.9622, 0.2764], ["O", 0.8433, 0.8131, 0.7232], ["La", 0.3436, 0.4041, 0.2578], ["O", 0.0104, 0.6751, 0.776], ["La", 0.3887, 0.1338, 0.3237], ["O", 0.0929, 0.7503, 0.8743], ["La", 0.3265, 0.3084, 0.7278], ["La", 0.7466, 0.2929, 0.6293], ["Si", 0.8907, 0.3548, 0.774], ["O", 0.6634, 0.1423, 0.5517], ["O", 0.9029, 0.3822, 0.2856], ["La", 0.6841, 0.7631, 0.2862], ["O", 0.0216, 0.0515, 0.5189], ["La", 0.7537, 0.4763, 0.2936], ["O", 0.378, 0.9447, 0.3768], ["La", 0.0597, 0.3994, 0.4447], ["La", 0.7251, 0.158, 0.3332], ["O", 0.0027, 0.7073, 0.4576], ["La", 0.0542, 0.6306, 0.6889], ["La", 0.5055, 0.4628, 0.3895], ["O", 0.3943, 0.6128, 0.8372], ["O", 0.3118, 0.2829, 0.3388], ["O", 0.2206, 0.6595, 0.4531], ["O", 0.9518, 0.495, 0.5994], ["Si", 0.9894, 0.0996, 0.4628], ["Si", 0.3657, 0.7026, 0.4798], ["O", 0.8739, 0.4397, 0.4491], ["O", 0.5987, 0.3638, 0.5662], ["O", 0.4263, 0.0729, 0.471], ["La", 0.6417, 0.293, 0.4756], ["O", 0.2298, 0.9511, 0.5481], ["O", 0.5178, 0.8928, 0.6427], ["O", 0.4593, 0.4224, 0.8151], ["Si", 0.4725, 0.2821, 0.6065], ["O", 0.1354, 0.7274, 0.2772], ["O", 0.6921, 0.8242, 0.5131], ["O", 0.7561, 0.3339, 0.806], ["La", 0.1094, 0.6952, 0.5407], ["La", 0.6485, 0.0777, 0.8219], ["H", 0.582, 0.1657, 0.2287], ["H", 0.3873, 0.6918, 0.2581], ["H", 0.1092, 0.6372, 0.2658], ["H", 0.3271, 0.1437, 0.2075], ["H", 0.6435, 0.2242, 0.908], ["H", 0.7803, 0.0479, 0.9051], ["H", 0.5334, 0.7993, 0.8726], ["H", 0.128, 0.8009, 0.9067]]}, "definitions": "The barrier for holes is the channel's valence edge less the insulator's, and that for electrons is the insulator's conduction edge less the channel's. By our own rule, the glass's valence edge passes over one filled level for every 20 anions, which in oxides usually puts it 0.2 to 0.7 eV under the highest, and with nitrogen can put it further. Its conduction edge passes over up to as many empty levels that are spread over fewer than ten atoms.", "run_times": ["r²SCAN and HSE06 on the channel in our DFT code, 2 runs (3 to 12 atoms): 10 to 58 s each on 16 vCPUs (AMD EPYC).", "melt, quench and vibrations of the glass with PET-MAD, 6 runs (98 atoms): 1,743 to 2,119 s each on 4 vCPUs (AMD EPYC).", "r²SCAN relaxation of the glass in our DFT code, 6 runs (98 atoms): 202 to 848 s each on 16 vCPUs (AMD EPYC, Intel Xeon).", "levels of the glass in our DFT code, once with HSE06 and twice with dielectric-dependent PBE0, 6 runs (98 atoms): 207 to 514 s each on 16 vCPUs (AMD EPYC).", "melt and quench of the film with PET-MAD, 16 runs (126 atoms): 1,905 to 2,427 s each on 4 vCPUs (AMD EPYC).", "relaxation of the sheet on the film with PET-MAD and D3, 16 runs (162 atoms): 372 to 684 s each on 4 vCPUs (AMD EPYC).", "r²SCAN+rVV10 relaxation of the stack in our DFT code, 15 runs (162 atoms): 91 to 214 s each on 16 vCPUs (AMD EPYC, Intel Xeon).", "r²SCAN+rVV10 relaxation of the stack in our DFT code, with no result as it stopped with an error, 2 runs: 268 to 333 s each on 16 vCPUs (AMD EPYC)."]}